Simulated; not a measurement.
{"formula": "Mg0.5Cu0.5WO4", "space_group": "P2/c", "property": "random alloy", "of": {"alloy": "Mg1-xCuxWO4", "x": 0.5}, "method": {"name": "r²SCAN on a special quasirandom cell of 96 atoms, at 0 K and without the entropy of mixing; the gap is HSE06's without spin–orbit coupling, from that cell's highest filled level to its lowest empty one", "program": "The DFT code, and icet 4.0 for the arrangement", "known_error": "In our tests on nine magnetic oxides of copper, HSE06's gap was always wider than the measured one, by 1.4 eV on average."}, "notes": ["The gap is that of one small arrangement, whose outermost levels may lie on a few atoms, so it can differ in a larger cell.", "In our tests two codes' mixing energies differed by up to 1.3 meV per atom, which here would be 0.03 eV in the interaction parameter.", "Without a U, r²SCAN's gap in a compound with moments on an open d shell can be several times too narrow, or missing.", "r²SCAN can choose the wrong magnetic order for an end member, or give one to a crystal that really has none.", "The distances are means over each shared site's 6 nearest atoms.", "The formation energy is relative to fcc Cu, hcp Mg, bcc W and O₂ molecules."], "values": {"band_gap_eV": 3.22, "mixing_energy_meV_per_atom": 7.9, "interaction_parameter_eV_per_shared_site": 0.19, "formation_energy_eV_per_atom": -2.217, "net_spin_moment_μB_per_atom": 0.0, "mean_sizes_of_spin_moments_in_atomic_spheres_μB": {"Cu": 0.7}, "density_g_per_cm3": 7.38, "volume_Å3_per_atom": 10.94, "volume_above_vegards_law_percent": -0.8, "mean_nearest_neighbour_distances_Å": {"Mg–O": 2.1, "Cu–O": 2.09}}, "structure": {"cell": {"a": 4.674, "b": 5.751, "c": 4.895, "beta": 91.57}, "sites": [[{"Mg": 0.5, "Cu": 0.5}, "2e", 0, 0.1666, 0.25], ["W", "2f", 0.5, 0.6788, 0.25], ["O", "4g", 0.2418, 0.1278, 0.5913], ["O", "4g", 0.2836, 0.3929, 0.0626]], "relaxed_in": "r²SCAN", "starting_structure": "one between the relaxed MgWO4 and CuWO4, both begun in the structure of MgWO4, which is a measured one from the Crystallography Open Database"}, "ground_state": {"method": "r²SCAN", "program": "dft", "energy_above_hull_meV_per_atom": 10}, "notes_on_the_results": {"notes": ["The cell's spins were started in the antiferromagnetic order that was found for CuWO4. No other start was tried, so a lower state may exist, and a real alloy's spins may be disordered. The mixing energy is taken from each end member's own lowest state, which for MgWO4 has no moments.", "The structure is the supercell's average, in MgWO4's symmetry, and the atoms lie up to 0.17 Å from its sites. A learned potential took the relaxation's first steps, and DFT finished it."]}, "run_times": {"this_property": ["r²SCAN single point, 3 runs (12 atoms): from 8 s (300 k-points) to 19 s (72 k-points, spin-polarised) on 4 vCPUs, summing to 39 s.", "r²SCAN relaxation (12 atoms, 72 k-points, 7 steps): 10 s on 4 vCPUs (Intel Xeon 6975P-C).", "r²SCAN single point with band energies, 3 runs (12 atoms, 72 k-points): from 5 s (bands at 30 k-points) to 30 s (bands at 163 k-points) on 4 vCPUs, summing to 40 s.", "r²SCAN+SOC single point with band energies (12 atoms, 48 k-points, bands at 14 k-points): 18 s on 4 vCPUs (Intel Xeon Platinum 8488C).", "The learned potential PET-MAD, first guess at the structure, which DFT may not use (12 atoms): 11 s on 4 vCPUs (AMD EPYC).", "r²SCAN single point, 7 runs (12 atoms): from 7 s (90 k-points, light settings) to 12 s (120 k-points, spin-polarised, light settings) on 4 vCPUs (AMD EPYC), summing to 68 s.", "r²SCAN single point, 20 runs (spin-polarised): from 8 s (24 atoms, 45 k-points, light settings) to 4.6 min (96 atoms, 48 k-points) on 16 vCPUs (AMD EPYC), summing to 9.0 min.", "r²SCAN relaxation, 6 runs (spin-polarised): from 16 s (12 atoms, 144 k-points, 8 steps) to 2.7 min (96 atoms, 12 k-points, 7 steps) on 16 vCPUs (AMD EPYC), summing to 6.5 min.", "r²SCAN single point with band energies, 6 runs (spin-polarised): from 22 s (24 atoms, 144 k-points, bands at 15 k-points) to 12 min (96 atoms, 48 k-points, bands at 120 k-points) on 16 vCPUs (AMD EPYC), summing to 29 min.", "The learned potential PET-OMat, relaxations of the shaken end members, with the choice of their supercell (96 atoms): 86 s on 4 vCPUs (Intel Xeon).", "icet and the learned potential PET-OMat, search for a special quasirandom structure, and its relaxation to start DFT from (96 atoms): 82 s on 4 vCPUs (Intel Xeon).", "HSE06 single point with band energies (96 atoms, 4 k-points, bands at 3 k-points, spin-polarised): 4.5 min on 32 vCPUs (Intel Xeon).", "Together these used 15 vCPU-hours.", "Of these, the runs added for a random alloy's supercell (methods run: r²SCAN, a learned potential, HSE06) used 15 vCPU-hours.", "A calculation may also rest on runs that weren't added for it.", "Its runs, timed or not, include those on its pure end members."]}}